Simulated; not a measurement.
{"material": "amorphous Zr₂Al₂O₇", "defect": "Si in place of O", "method": "These results are calculated by density functional theory, in the hybrid HSE06 unless a key names another functional. The film is modelled by 6 periodic cells, with no surface, which were chosen from 8 for a low energy and a wide gap. First the learned potential PET-MAD-S 1.6 quenched them from the melt at about 60 K/ps, with springs to keep hot anions from pairing. r²SCAN then aged each by keeping whichever of over 100 local disturbances lowered it, and r²SCAN+rVV10 relaxed it to zero stress. Plain r²SCAN then relaxed its atoms once more. Each site is a random O atom of a cell. The film only relaxes about the defect, and isn't melted or annealed with it, so an impurity that was there during growth may be bonded otherwise. Our plane-wave PAW DFT code relaxed each charge at fixed volume and spin, first in r²SCAN (500 eV) from distorted starts and from the neighbouring charges' structures, and then in HSE06 (450 eV) from the best of those, at Γ. Spin–orbit coupling and zero-point motion are left out. Charged cells have Kumagai and Oba's correction, and vertical levels that of Gake et al., both in our own code, with the film's dielectric constants from perturbation theory in r²SCAN, at Γ in one to three of its cells.", "known_error": "In our tests, mostly on vacancies, H and main-group guests in oxides and nitrides, a site's thermodynamic level in HSE06 moved by 0.05 eV in VASP at the same structures (root mean square), by 0.2 in a cell four times as large, and by 0.2 with 60% more starts, which moved a mean of six sites by 0.1. Most hardly moved, and a few by 1 eV or more. Those starts moved HSE06's vertical levels by 0.4 eV, and formation energies in both HSE06 and r²SCAN by 0.2, apart from two sites in Si₃N₄. Where we compared them, HSE06's gaps of such cells lay from about 1.5 eV under measured ones (SiO₂ and AlN) to about 1 over (Nb₂O₅), so whether a level near an edge is in a real film's gap isn't settled.", "check_against_measurements": "In HSE06, eleven vertical levels in amorphous oxides were 0.9 eV from measured absorption, photoemission and detrapping energies (root mean square), which misses our bar of 0.6, though an absorption also has the attraction that these leave out. The error in a change was 1.2 eV, against 2.1 for predicting none. HSE06's thermodynamic levels in two silicate glasses failed against redox potentials in melts: under 80% of pairs were in order, and changes were worse than predicting none. A melt compensates each charge and these cells don't, and the errors follow the defect's charge, by about 1 eV for each unit.", "definitions": "A level is the Fermi level at which two relaxed charges are equal in energy, whatever barrier lies between them. A vertical level keeps the atoms of its first charge, and has no attraction between electron and hole. Each method's edges are its own highest filled and lowest empty levels of the same cell with nothing added. They can be tail states, and they and the film's own traps can lie on the miscoordinated atoms that a fast quench leaves. U is the level at which a charge gains an electron less that at which it loses one. It is given only at sites where every carrier is on or beside the defect, so its mean needn't be the difference of the mean levels. A carrier counts as spread if under about half of it lies in a sphere of 15 atoms' volume. So small a cell can't hold a shallow, hydrogen-like state. A state with no unpaired electron is spin-restricted. Each method has its own state of each charge, which is the lowest that it found, except that one with a spread carrier has to be 0.7 eV lower to count, and one with a carrier trapped elsewhere 0.5 eV. Charges that weren't tried can be lower, as the film itself can trap further carriers. A bond is any contact within 0.45 Å of the covalent radii's sum that no third atom bridges at over 80°. Formation energies have the Fermi level at the method's own valence edge, and exchange atoms with Si and O₂ molecules. They leave out what the glass itself gained, where undoing the defect shows a gain.", "charges_tried": ["+2", "+1", "0", "−1", "−2"], "sites": 6, "levels": [{"charges": "+2/+1", "above_valence_edge_in_hse06_ev": {"mean": 4.23, "standard_deviation": 0.27, "sites": 6}, "below_conduction_edge_in_hse06_ev": {"mean": 1.04, "standard_deviation": 0.29, "sites": 6}, "above_valence_edge_by_site_in_hse06_ev": [4.32, 4.26, 3.72, 4.55, 4.23, 4.29], "above_valence_edge_where_all_carriers_are_on_or_beside_the_defect_in_hse06_ev": {"mean": 4.35, "standard_deviation": 0.14, "sites": 4}, "above_valence_edge_in_r2scan_ev": {"mean": 3.31, "standard_deviation": 0.22, "sites": 6}, "notes_on_hse06": ["At 2 of the 6 sites a carrier lies mainly on the film's atoms beyond the defect's first neighbours at charge +1, in a trap that the film has anyway or that the defect made.", "At 1 of the 6 sites the spin changes on the atoms beside the Si, and hardly on the Si itself."]}, {"charges": "+1/0", "above_valence_edge_in_hse06_ev": {"mean": 3.68, "standard_deviation": 0.36, "sites": 6}, "below_conduction_edge_in_hse06_ev": {"mean": 1.6, "standard_deviation": 0.4, "sites": 6}, "above_valence_edge_by_site_in_hse06_ev": [3.25, 4.32, 3.7, 3.51, 3.54, 3.75], "above_valence_edge_where_all_carriers_are_on_or_beside_the_defect_in_hse06_ev": {"mean": 3.51, "standard_deviation": 0.2, "sites": 4}, "above_valence_edge_in_r2scan_ev": {"mean": 2.99, "standard_deviation": 0.35, "sites": 6}, "notes_on_hse06": ["At 2 of the 6 sites a carrier lies mainly on the film's atoms beyond the defect's first neighbours at charge +1, in a trap that the film has anyway or that the defect made.", "At 1 of the 6 sites the spin changes on the atoms beside the Si, and hardly on the Si itself."]}, {"charges": "0/−1", "above_valence_edge_in_hse06_ev": {"mean": 4.57, "standard_deviation": 0.1, "sites": 6}, "below_conduction_edge_in_hse06_ev": {"mean": 0.7, "standard_deviation": 0.23, "sites": 6}, "above_valence_edge_by_site_in_hse06_ev": [4.59, 4.53, 4.38, 4.67, 4.6, 4.64], "above_valence_edge_where_all_carriers_are_on_or_beside_the_defect_in_hse06_ev": {"mean": 4.55, "standard_deviation": 0.11, "sites": 5}, "above_valence_edge_in_r2scan_ev": {"mean": 3.72, "standard_deviation": 0.1, "sites": 6}, "notes_on_hse06": ["At 4 of the 6 sites the spin changes on the atoms beside the Si, and hardly on the Si itself.", "At 1 of the 6 sites a carrier lies mainly on the film's atoms beyond the defect's first neighbours at charge −1, in a trap that the film has anyway or that the defect made."]}, {"charges": "−1/−2", "above_valence_edge_in_hse06_ev": {"mean": 4.42, "standard_deviation": 0.76, "sites": 6}, "below_conduction_edge_in_hse06_ev": {"mean": 0.85, "standard_deviation": 0.68, "sites": 6}, "above_valence_edge_by_site_in_hse06_ev": [4.82, 4.14, 3.13, 4.42, 4.65, 5.38], "above_valence_edge_where_all_carriers_are_on_or_beside_the_defect_in_hse06_ev": {"mean": 4.23, "standard_deviation": 0.67, "sites": 5}, "above_valence_edge_in_r2scan_ev": {"mean": 3.58, "standard_deviation": 0.67, "sites": 6}, "notes_on_hse06": ["At 4 of the 6 sites the spin changes on the atoms beside the Si, and hardly on the Si itself.", "At 1 of the 6 sites a carrier lies mainly on the film's atoms beyond the defect's first neighbours at charge −1, in a trap that the film has anyway or that the defect made."]}, {"charges": "+2/0", "above_valence_edge_in_hse06_ev": {"mean": 3.95, "standard_deviation": 0.21, "sites": 6}, "below_conduction_edge_in_hse06_ev": {"mean": 1.32, "standard_deviation": 0.25, "sites": 6}, "above_valence_edge_by_site_in_hse06_ev": [3.78, 4.29, 3.71, 4.03, 3.88, 4.02], "above_valence_edge_in_r2scan_ev": {"mean": 3.15, "standard_deviation": 0.2, "sites": 6}}, {"charges": "0/−2", "above_valence_edge_in_hse06_ev": {"mean": 4.5, "standard_deviation": 0.43, "sites": 6}, "below_conduction_edge_in_hse06_ev": {"mean": 0.78, "standard_deviation": 0.38, "sites": 6}, "above_valence_edge_by_site_in_hse06_ev": [4.7, 4.34, 3.75, 4.55, 4.62, 5.01], "above_valence_edge_in_r2scan_ev": {"mean": 3.65, "standard_deviation": 0.38, "sites": 6}}], "vertical_levels": [{"from_charge": "+2", "to_charge": "+1", "above_valence_edge_in_hse06_ev": {"mean": 4.66, "sites": 1}, "below_conduction_edge_in_hse06_ev": {"mean": 0.4, "sites": 1}, "above_valence_edge_by_site_in_hse06_ev": [null, null, 4.66, null, null, null], "notes_on_hse06": ["At 5 of the 6 sites there is no value, as a carrier lay away from the defect, the orbital nearest the gap wasn't the defect's, the changed state wasn't found on it, or a calculation failed. The mean leaves such sites out."]}, {"from_charge": "+1", "to_charge": "+2", "above_valence_edge_in_hse06_ev": {"mean": 2.68, "standard_deviation": 0.5, "sites": 4}, "below_conduction_edge_in_hse06_ev": {"mean": 2.6, "standard_deviation": 0.36, "sites": 4}, "above_valence_edge_by_site_in_hse06_ev": [3.24, null, null, 2.89, 2.08, 2.51], "notes_on_hse06": ["At 2 of the 6 sites there is no value, as a carrier lay away from the defect, the orbital nearest the gap wasn't the defect's, the changed state wasn't found on it, or a calculation failed. The mean leaves such sites out."]}, {"from_charge": "+1", "to_charge": "0", "above_valence_edge_in_hse06_ev": {"mean": 4.86, "standard_deviation": 0.26, "sites": 4}, "below_conduction_edge_in_hse06_ev": {"mean": 0.42, "standard_deviation": 0.16, "sites": 4}, "above_valence_edge_by_site_in_hse06_ev": [5.16, null, null, 4.94, 4.53, 4.82], "notes_on_hse06": ["At 2 of the 6 sites there is no value, as a carrier lay away from the defect, the orbital nearest the gap wasn't the defect's, the changed state wasn't found on it, or a calculation failed. The mean leaves such sites out."]}, {"from_charge": "0", "to_charge": "+1", "above_valence_edge_in_hse06_ev": {"mean": 2.21, "standard_deviation": 0.55, "sites": 6}, "below_conduction_edge_in_hse06_ev": {"mean": 3.06, "standard_deviation": 0.52, "sites": 6}, "above_valence_edge_by_site_in_hse06_ev": [2.29, 2.17, 1.16, 2.48, 2.49, 2.69]}, {"from_charge": "0", "to_charge": "−1", "above_valence_edge_in_hse06_ev": {"mean": 5.35, "standard_deviation": 0.02, "sites": 3}, "below_conduction_edge_in_hse06_ev": {"mean": 0.04, "standard_deviation": 0.17, "sites": 3}, "above_valence_edge_by_site_in_hse06_ev": [5.36, 5.35, null, 5.32, null, null], "notes_on_hse06": ["At 3 of the 6 sites there is no value, as a carrier lay away from the defect, the orbital nearest the gap wasn't the defect's, the changed state wasn't found on it, or a calculation failed. The mean leaves such sites out.", "At 1 of the 6 sites it lies within the conduction band."]}, {"from_charge": "−1", "to_charge": "0", "above_valence_edge_in_hse06_ev": {"mean": 3.32, "standard_deviation": 1.0, "sites": 5}, "below_conduction_edge_in_hse06_ev": {"mean": 1.92, "standard_deviation": 0.95, "sites": 5}, "above_valence_edge_by_site_in_hse06_ev": [3.74, 3.61, 1.53, 3.93, 3.78, null], "notes_on_hse06": ["At 1 of the 6 sites there is no value, as a carrier lay away from the defect, the orbital nearest the gap wasn't the defect's, the changed state wasn't found on it, or a calculation failed. The mean leaves such sites out."]}, {"from_charge": "−1", "to_charge": "−2", "above_valence_edge_in_hse06_ev": {"mean": 5.1, "standard_deviation": 0.68, "sites": 3}, "below_conduction_edge_in_hse06_ev": {"mean": 0.25, "standard_deviation": 0.44, "sites": 3}, "above_valence_edge_by_site_in_hse06_ev": [5.48, 5.51, 4.31, null, null, null], "notes_on_hse06": ["At 1 of the 6 sites it lies within the conduction band.", "At 3 of the 6 sites there is no value, as a carrier lay away from the defect, the orbital nearest the gap wasn't the defect's, the changed state wasn't found on it, or a calculation failed. The mean leaves such sites out."]}, {"from_charge": "−2", "to_charge": "−1", "above_valence_edge_in_hse06_ev": {"mean": 3.05, "standard_deviation": 0.68, "sites": 6}, "below_conduction_edge_in_hse06_ev": {"mean": 2.22, "standard_deviation": 0.53, "sites": 6}, "above_valence_edge_by_site_in_hse06_ev": [4.08, 3.13, 2.0, 2.76, 3.01, 3.31]}], "u_by_charge_in_hse06_ev": {"+1": {"mean": -0.84, "standard_deviation": 0.26, "sites": 4}, "0": {"mean": 1.19, "standard_deviation": 0.14, "sites": 3}, "−1": {"mean": -0.32, "standard_deviation": 0.57, "sites": 5}}, "states_in_hse06": [{"charge": "+2", "sites_by_where_its_carriers_lie": {"on or beside the defect": 6}, "sites_where_it_is_the_lowest_of_the_charges_tried_somewhere_in_the_gap": 6, "sites_by_unpaired_electrons": {"0": 6}, "sites_with_a_new_bond_between_anions": {"O–Si": 6}, "bonds_of_the_added_Si": {"O": {"mean_number": 2.2, "mean_length_angstrom": 1.72}, "Zr": {"mean_number": 1.2, "mean_length_angstrom": 2.75}, "Al": {"mean_number": 0.3, "mean_length_angstrom": 2.49}}, "formation_energy_in_r2scan_ev": {"mean": 2.07, "standard_deviation": 0.78, "sites": 6}}, {"charge": "+1", "sites_by_where_its_carriers_lie": {"on or beside the defect": 4, "some trapped elsewhere in the film": 2}, "sites_where_it_is_the_lowest_of_the_charges_tried_somewhere_in_the_gap": 1, "sites_by_unpaired_electrons": {"1": 6}, "sites_by_element_with_most_spin": {"Zr": 3, "Si": 3}, "sites_with_a_new_bond_between_anions": {"O–Si": 6}, "the_guests_spin_and_bonds_are_of": "the 4 of these sites with no carrier elsewhere", "spin_on_the_added_Si_where_the_state_has_unpaired_electrons": {"mean": 0.33, "standard_deviation": 0.17, "sites": 4}, "bonds_of_the_added_Si": {"Zr": {"mean_number": 1.8, "mean_length_angstrom": 2.74}, "O": {"mean_number": 1.5, "mean_length_angstrom": 1.71}, "Al": {"mean_number": 0.8, "mean_length_angstrom": 2.58}}, "formation_energy_in_r2scan_ev": {"mean": 5.39, "standard_deviation": 0.67, "sites": 6}}, {"charge": "0", "sites_by_where_its_carriers_lie": {"on or beside the defect": 6}, "sites_where_it_is_the_lowest_of_the_charges_tried_somewhere_in_the_gap": 6, "sites_by_unpaired_electrons": {"0": 6}, "sites_with_a_new_bond_between_anions": {"O–Si": 6}, "bonds_of_the_added_Si": {"Zr": {"mean_number": 2.3, "mean_length_angstrom": 2.82}, "Al": {"mean_number": 1.3, "mean_length_angstrom": 2.5}, "O": {"mean_number": 1.2, "mean_length_angstrom": 1.76}}, "formation_energy_in_r2scan_ev": {"mean": 8.38, "standard_deviation": 0.52, "sites": 6}}, {"charge": "−1", "sites_by_where_its_carriers_lie": {"on or beside the defect": 5, "some trapped elsewhere in the film": 1}, "sites_where_it_is_the_lowest_of_the_charges_tried_somewhere_in_the_gap": 3, "sites_by_unpaired_electrons": {"1": 6}, "sites_by_element_with_most_spin": {"Zr": 5, "Si": 1}, "sites_with_a_new_bond_between_anions": {"O–Si": 5}, "the_guests_spin_and_bonds_are_of": "the 5 of these sites with no carrier elsewhere", "spin_on_the_added_Si_where_the_state_has_unpaired_electrons": {"mean": 0.15, "standard_deviation": 0.22, "sites": 5}, "bonds_of_the_added_Si": {"Zr": {"mean_number": 2.6, "mean_length_angstrom": 2.75}, "O": {"mean_number": 1.0, "mean_length_angstrom": 1.8}, "Al": {"mean_number": 1.0, "mean_length_angstrom": 2.37}}, "formation_energy_in_r2scan_ev": {"mean": 12.09, "standard_deviation": 0.46, "sites": 6}}, {"charge": "−2", "sites_where_it_is_the_lowest_of_the_charges_tried_somewhere_in_the_gap": 6, "sites_by_unpaired_electrons": {"0": 6}, "sites_with_a_new_bond_between_anions": {"O–Si": 1}, "bonds_of_the_added_Si": {"Zr": {"mean_number": 3.5, "mean_length_angstrom": 2.78}, "Al": {"mean_number": 1.5, "mean_length_angstrom": 2.45}, "O": {"mean_number": 0.2, "mean_length_angstrom": 1.85}}, "formation_energy_in_r2scan_ev": {"mean": 15.67, "standard_deviation": 0.59, "sites": 6}}], "film": {"cells": 6, "atoms_in_a_cell": {"Al": 20, "O": 70, "Zr": 20}, "atoms_of_all_its_cells_by_number_of_bonds_in_r2scan": {"Al": {"4": 47, "5": 56, "6": 17}, "O": {"2": 7, "3": 295, "4": 111, "5": 7}, "Zr": {"5": 6, "6": 38, "7": 58, "8": 18}}, "density_in_r2scan_rvv10_g_per_cm3": 4.6, "static_dielectric_constant_in_r2scan": 15.85, "electronic_dielectric_constant_in_r2scan": 3.96, "gap_in_hse06_ev": 5.27, "gap_in_r2scan_ev": 4.08, "cells_found_to_trap_one_hole_stably_with_nothing_added_in_hse06": "6 of 6", "level_of_that_hole_above_valence_edge_in_hse06_ev": {"mean": 0.92, "standard_deviation": 0.11, "sites": 6}, "cells_found_to_trap_one_electron_stably_with_nothing_added_in_hse06": "6 of 6", "level_of_that_electron_above_valence_edge_in_hse06_ev": {"mean": 4.69, "standard_deviation": 0.18, "sites": 6}}, "run_times": ["a batch of r²SCAN relaxations in our DFT code, 185 runs (110 atoms): 10 to 643 s each on 16 vCPUs (AMD EPYC, Intel Xeon).", "a batch of HSE06 relaxations in our DFT code, 50 runs (2 to 110 atoms): 22 to 642 s each on 16 vCPUs (AMD EPYC).", "a batch of HSE06 single points in our DFT code, 6 runs (110 atoms): 185 to 387 s each on 16 vCPUs (AMD EPYC)."]}